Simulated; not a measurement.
{"series": "The residual resistivity of amorphous W–C", "what_changes": "the share of C", "about": "These values are gathered from the members' own records, and the series may have further members that aren't given here. A pair of members is compared in the methods that have both. The methods disagree on it if two put it in opposite orders, each by more than any stated margin, and it's otherwise too close to tell if one is within that margin. Signs are counted likewise. A percentage is null where the mean size is within the margin. Agreement between methods doesn't show that they're right.", "quantities": [{"quantity": "the residual resistivity, in µΩ·cm", "methods_and_checks": ["The Kubo–Greenwood formula on plane-wave DFT in VASP, with our own extrapolation from an added scattering rate η to none, in three glasses of about 140 atoms that a learned potential quenched, with their atoms at rest after relaxations by a learned potential and then PBEsol. The cells' scatter leaves a value unsure by several per cent or more, in all the methods alike, so close members' order is unsure. We haven't tested the size of the glass's cell, or the speed of its quench. This method missed its lab check on glasses. r²SCAN (or PBEsol, for one with moments) was off by a factor of 1.5 on average, where our limit for passing is 1.35, against the measured resistivities of 14 amorphous alloys of transition metals with Si, Al or N. It was too low for 12 of them, and sevenfold too low for the richest in Si. It also put two of Ti with Si in the wrong order, among three pairs that differ only in composition. All were of two elements, only one had N, and none had Cu, Ru, Rh, Ir, B, C, O or two transition metals."], "members": [{"member": "20.0 at.% C", "r²SCAN": 147.0, "PBEsol": 141.0, "LDA": 139.0}, {"member": "35.0 at.% C", "note": "Up to 2 of a cell's light atoms ended within 1.6 Å of another, and so are bonded to each other.", "r²SCAN": 154.0, "PBEsol": 149.0, "LDA": 148.0}, {"member": "50.0 at.% C", "note": "Up to 34 of a cell's light atoms ended within 1.6 Å of another, and so are bonded to each other.", "r²SCAN": 195.0, "PBEsol": 188.0, "LDA": 187.0}], "agreement": {"margin": 10.0, "all methods": {"on_each_member's_sign": {"agree": 3, "disagree": 0}, "on_each_pair's_order": {"agree": 2, "disagree": 0, "too_close_to_tell": 1}}, "PBEsol against r²SCAN": {"on_each_member's_sign": {"agree": 3, "disagree": 0}, "on_each_pair's_order": {"agree": 2, "disagree": 0, "too_close_to_tell": 1}, "mean_difference": -6.0, "mean_absolute_difference_as_percent_of_the_mean_size": 3.6, "mean_absolute_difference_in_changes_between_members_as_percent_of_their_mean_size": 4.2}, "LDA against r²SCAN": {"on_each_member's_sign": {"agree": 3, "disagree": 0}, "on_each_pair's_order": {"agree": 2, "disagree": 0, "too_close_to_tell": 1}, "mean_difference": -7.33, "mean_absolute_difference_as_percent_of_the_mean_size": 4.4, "mean_absolute_difference_in_changes_between_members_as_percent_of_their_mean_size": 4.2}}}]}